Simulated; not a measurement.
{"formula": "LiBaB9O15", "space_group": "R-3c", "property": "an insulator's quasiparticle gap, as photoemission measures it", "method": {"name": "G₀W₀, starting from the crystal as relaxed in r²SCAN", "program": "dft", "settings": {"start": "HSE06"}, "as_run": ["G₀W₀ from HSE06, by the DFT code, on the structure that r²SCAN relaxed in the DFT code, with the screening's full dependence on frequency and without spin–orbit coupling or phonons."], "by_quantity": ["band gap, least direct gap: G₀W₀ from HSE06"], "in_general": "One step of many-body perturbation theory corrects a starting functional's band edges for screened exchange and correlation. Excitons, phonons and spin–orbit coupling, which usually lower absorption edges, are left out. Started from r²SCAN it averaged 0.1 eV above 24 simple solids' measured gaps, and started from HSE06 0.3, scattering by 0.2. From r²SCAN, shallow filled d levels left gaps too narrow, by 1.4 eV in CuCl and 0.5 in ZnO, probably partly because our basis is incomplete. The DFT code calculates the quasiparticle levels. Our own scripts extrapolate them in plane waves and k-points, interpolate the corrections onto the crystal's denser bands, and for heavy atoms may estimate spin–orbit coupling from its effect in r²SCAN."}, "notes": ["G₀W₀ from HSE06, by the DFT code, on the structure that r²SCAN relaxed in the DFT code, with the screening's full dependence on frequency and without spin–orbit coupling or phonons."], "values": {"band_gap_by_G₀W₀_from_HSE06_in_eV": 9.46, "least_direct_gap_by_G₀W₀_from_HSE06_in_eV": 9.46, "excess_of_the_least_direct_gap_over_the_band_gap_by_G₀W₀_from_HSE06_in_eV": 0}, "structure": {"cell": {"a": 11.019, "c": 17.066}, "sites": [["Li", "6a", 0, 0, 0.25], ["Ba", "6b", 0, 0, 0], ["B", "18e", 0.4309, 0, 0.25], ["B", "36f", 0.0652, 0.2688, 0.1888], ["O", "18e", 0.1725, 0, 0.25], ["O", "36f", 0.0158, 0.2686, 0.9723], ["O", "36f", 0.1056, 0.5513, 0.7936]], "relaxed_in": "r²SCAN", "starting_structure": "a measured one from the Crystallography Open Database"}, "notes_on_the_results": {"notes": ["Band gap by G₀W₀: 9.46 eV, direct, at Γ.", "In HSE06, G₀W₀'s two edge states lie 7.43 eV apart. With bare exact exchange in place of HSE06's exchange and correlation they would lie 15.4 eV apart, so screening takes back 6.0 eV. The quasiparticles' weights Z are 0.83 at the top and 0.90 at the bottom.", "Convergence: 9 k-points, with the screening and the empty bands cut off at 100 eV, give an unconverged 8.70 eV. Extrapolating the mesh, from 4 and 9 points, changes that by −0.01 eV. Extrapolating the basis, by runs with harder PAW files and cutoffs of up to 260 eV on a coarser mesh, from r²SCAN, and by a remainder that is fitted to higher cutoffs in small cells, changes it by +0.77 eV. The numerical error is about ±0.12 eV, mostly from the basis.", "Spin–orbit coupling changes r²SCAN's gap by under 0.02 eV."], "on_the_method": {"caveats": ["The numerical error is about ±0.12 eV, mostly from the basis."], "uncertainty_of_the_calculation": {"band gap": "0.12 eV"}}}, "run_times": {"this_calculation": ["G₀W₀@HSE06 quasiparticle energies with their ground state, 2 runs (52 atoms, 1,488 bands, 100 eV screening cutoff): 44 s (4 k-points) and 72 s (9 k-points) on 16 vCPUs.", "G₀W₀@r²SCAN quasiparticle energies with their ground state, 2 runs (52 atoms, 1 k-point): 18 s (1,488 bands, 100 eV screening cutoff) and 36 s (1,591 bands, 105 eV screening cutoff) on 4 vCPUs (AMD EPYC).", "G₀W₀@r²SCAN quasiparticle energies with their ground state (52 atoms, 1 k-point, 3,009 bands, 165 eV screening cutoff): 34 s on 16 vCPUs (AMD EPYC).", "G₀W₀@r²SCAN quasiparticle energies with their ground state (52 atoms, 1 k-point, 5,824 bands, 260 eV screening cutoff): 96 s on 60 vCPUs (AMD EPYC).", "r²SCAN single point with band energies (52 atoms, 3×3×3 k-mesh, bands at 2 k-points): 12 s on 16 vCPUs (Intel Xeon).", "r²SCAN+SOC single point with band energies (52 atoms, 3×3×3 k-mesh, with a search for the band edges over many further k-points): 86 s on 16 vCPUs (Intel Xeon).", "Together these used 2.8 vCPU-hours."]}}